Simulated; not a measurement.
{"property": "adsorption energy beyond DFT", "adsorbate": "Hf(NMe2)4", "adsorbate_name": "tetrakis(dimethylamido)hafnium", "adsorbate_formula": "C8H24HfN4", "surface": "bare monoclinic ZrO₂(-111)", "series": ["Adsorption of compounds of Hf on bare monoclinic ZrO₂(-111), changing the ligands", "Adsorption of the compounds M(NMe2)4 on bare monoclinic ZrO₂(-111), changing the central atom M", "Adsorption of Hf(NMe2)4 on bare oxides, changing the oxide", "Adsorption of Hf(NMe2)4 on monoclinic ZrO₂(-111), changing how the surface is ended"], "definition": "The energy of the slab with one adsorbate, less those of the relaxed clean slab and the free adsorbate, so that a negative one means binding. It has no zero-point, thermal or spin–orbit term.", "slab": "The slab was cut from the bulk crystal, with 3 trilayers, of which the lowest is held. Its back is bare and relaxed. Its cell has 72 O and 36 Zr, and one adsorbate on one side, which is 0.75 per nm².", "structures": "A value beyond DFT is from single points on r²SCAN+rVV10's lattice and structures, and not at its own minimum. The structure with the adsorbate is the lowest found in which it stays whole, from poses that learned potentials proposed. Its Hf is bonded to 2 O of the surface; 2 of its N are each bonded to 1 Zr of the surface.", "methods": {"RPA": "Exact exchange and the RPA's correlation on PBEsol's orbitals, with PAW, cutoffs of 570 eV for the orbitals and 200 eV for the response, and the DFT code's own corrections for that cutoff and for the mesh. It takes the whole slab, without spin, in a cell 26 Å high, with the Γ point, and the free adsorbate in a box. rSE adds renormalised single excitations.", "the functionals": "Plane-wave PAW DFT, with a dipole correction and Gaussian smearing of 0.01 eV, extrapolated to none. r²SCAN+rVV10 relaxed the slabs at a cutoff of 570 eV with the Γ point. rev-vdW-DF2, RPBE-D3, HSE06-D3 and ωB97M-V are self-consistent single points on those structures, at 510 eV (570 for ωB97M-V). D3 is the dftd3 library's, with zero damping for RPBE and Becke–Johnson damping for HSE06. The free adsorbate is in a box, at Γ, relaxed from a conformer that the learned potential OrbMol chose. The DFT code's cutoffs are the middle of a smooth edge, and its single points have its search for lower electronic states. The slab's runs have no spin, and that with the adsorbate was tested for a magnetic state."}, "known_errors": {"beyond DFT": "This sort of face and adsorbate is unchecked against measurements. Against 13 measured energies of small molecules on bare TiO₂, RPA+rSE erred by 0.23 eV (29%) on average, nearly all by binding too strongly, which missed our marks; RPA erred by 0.06 eV (8%) on average, which met our marks; r²SCAN+rVV10 erred by 0.14 eV (18%) in the same cases. rSE can overshoot in bonds to a metal with an empty d shell. In 76 adsorptions on covalent faces, mostly weak ones (with a median of 0.4 eV), correcting a cluster to CCSD(T) moved RPA+rSE by 0.03 eV (6%) on average, and the RPA alone lay 0.09 eV (17%) from the result. In tests of convergence alone, a finer mesh or a higher response cutoff moved the RPA by 0.01 eV (1%) on average.", "the functionals": "Against 25 measured energies of small molecules on bare MgO, TiO₂ and ZnO, r²SCAN+rVV10 passed our check. It missed them by 0.12 eV on average (20% of their mean), always binding too strongly, and changes between like cases by 0.08 eV (23%). The other methods' errors in the energies were 9% in rev-vdW-DF2, 17% in RPBE-D3, 24% in HSE06-D3 and 19% in ωB97M-V. None of those adsorbates had Hf, so this case counts as unchecked. In 76 adsorptions of molecules on silicon and, less often, its oxide and nitride, mostly weak ones, the mean differences from our values corrected to CCSD(T) were 8% (0.05 eV) for r²SCAN+rVV10, 10% for rev-vdW-DF2, 12% for ωB97M-V, 15% for RPBE-D3 and 17% for HSE06-D3. In 70 random cases, two searches that were at least as thorough as this one differed by over 0.05 eV in five (by up to 1.2 eV, or about 50%), and in a sixth only one of them found a minimum with the molecule whole. So a lower structure is missed in a few per cent or more. In 25 cases, 1.3 to 2 times the area moved the energy by 0.02 eV on average (1%), and 0.19 at most. In 27 cases on nine crystalline faces, a slab half as thick again moved it by 0.01 eV on average (1%) and 0.08 at most, but on rutile TiO₂(110) the thickness moved it by up to 0.3 eV (12%)."}, "adsorption_energy_eV": {"RPA+rSE": -3.91, "RPA": -3.42, "r²SCAN+rVV10": -3.73, "rev-vdW-DF2": -3.08, "RPBE-D3": -2.98, "HSE06-D3": -3.98, "ωB97M-V": -4.11}, "agreement": "All the methods agree on the sign.", "parts_of_RPA+rSE_eV": {"without_correlation": -0.31, "RPA_correlation": -3.11, "single_excitations": -0.49}, "structure": {"about": "In Å, from the slab's nearest atom, with z along the outward normal.", "cell_ang": [[11.97, 0.0, 0.0], [-4.981, 11.115, 0.0], [0.0, 0.0, 33.0]], "adsorbate": ["Hf -1.37 -0.73 1.53", "C -0.07 -1.42 4.26", "N 0.05 -0.71 3.00", "C 1.38 -0.14 2.88", "H 0.72 -2.18 4.37", "H 0.04 -0.74 5.12", "H -1.03 -1.92 4.35", "H 1.58 0.60 3.67", "H 1.51 0.34 1.91", "H 2.16 -0.92 2.98", "C 0.31 -3.27 1.17", "N -1.10 -2.94 1.01", "C -1.82 -3.88 1.90", "H 0.53 -4.29 0.79", "H 0.97 -2.53 0.70", "H 0.61 -3.30 2.22", "H -2.89 -3.75 1.82", "H -1.52 -3.74 2.94", "H -1.57 -4.92 1.63", "C -3.30 -0.65 3.95", "N -3.11 -1.11 2.59", "C -4.34 -1.65 2.08", "H -2.44 -0.09 4.31", "H -3.48 -1.49 4.65", "H -4.18 0.01 4.03", "H -4.23 -2.10 1.09", "H -4.76 -2.44 2.72", "H -5.13 -0.87 1.99", "C -0.97 2.34 1.98", "N -1.90 1.42 1.32", "C -3.26 1.79 1.69", "H 0.06 2.10 1.72", "H -1.17 3.38 1.67", "H -1.08 2.30 3.07", "H -4.00 1.17 1.16", "H -3.44 1.65 2.76", "H -3.48 2.84 1.45"], "nearest_atoms_of_the_slab": ["O 0.00 0.00 0.00", "Zr -1.48 1.29 -0.95", "O -2.62 -0.75 -0.44", "O -2.56 3.16 -0.68", "Zr -2.00 -2.89 -1.16", "O -0.04 -2.26 -1.52", "Zr 1.13 -4.05 -1.57", "O -0.81 -4.66 -1.24", "O -3.25 -4.46 -0.55", "O -6.20 -3.47 -0.10", "O -0.08 2.81 -0.97", "O -5.52 3.98 -0.11", "O 3.04 -4.46 -0.67", "O -5.65 1.45 -1.23", "Zr 1.19 -0.61 -1.58", "Zr -2.10 -6.29 -1.02", "O 3.06 -0.66 -0.53", "O -4.04 -2.35 -1.97", "Zr -4.51 -0.36 -1.46", "Zr -4.47 3.14 -1.56", "Zr -1.35 4.67 -1.30", "O -6.43 -0.88 -0.98", "O 2.38 -2.46 -2.24", "O -3.27 1.20 -2.18", "Zr -5.10 -4.29 -1.53", "O 1.56 -6.03 -2.10", "Zr 4.25 -2.57 -1.00", "O 0.69 5.15 -1.26"]}, "run_times": ["the RPA on PBEsol's orbitals, in the DFT code, 2 runs (108 to 145 atoms): 83 to 86 s each on one H200.", "the RPA on PBEsol's orbitals, for the free adsorbate, in the DFT code (37 atoms): 140 s on one H200."]}